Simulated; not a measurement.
{"formula": "FeCuSn4", "space_group": "I4/mcm", "property": "magnetocrystalline anisotropy and orbital moments", "method": {"name": "r²SCAN with spin–orbit coupling, in the projected form, by second variation, summed by tetrahedra", "program": "dft", "known_error": "On 20 ferromagnetic metals in our tests, given their measured structures and orders, it had the measured easy direction for 16 and the anisotropy constant within a factor of two for 10, but another order can reverse its sign. r²SCAN has no unique form for spins that can tilt. On 60 random magnets with small cells, in the DFT code but with smearing, older PAW data and coarser k-meshes, the spin–orbit part in its multicollinear form, which we trust less, differed from the projected form's by a median of 21%, and had the other sign for 6. In the projected form, second variation came within 10% of self-consistent runs for 56 of the 58 of those that had both."}, "notes": ["In the calculated order, spins are opposed in all of the Fe–Fe pairs at 4.63 Å and in none at 5.65 Å. The real crystal's pattern can be another.", "The anisotropy is for 0 K, and includes the dipolar energy. We haven't tested the orbital moments against measurements.", "The remaining notes are on the crystal's structure and ground state.", "r²SCAN puts the magnetic metals Cr, Fe and Co too low in energy beside many of their compounds, so one that has been made can seem unstable, most of all where that element is among its competing phases. r²SCAN puts grey tin, the reference for Sn, about 0.1 eV per atom too far below white tin, the metal (against the real difference in Mehl et al., arXiv:2010.07168). So a metal's formation energy can be about 0.1 eV too high for each Sn atom, as our fit to measured intermetallics also finds, with a wide scatter. That changes its energy above the hull only where elemental Sn is a competing phase.", "r²SCAN can give a metal moments that are too large, or that the real one lacks, and can choose the wrong order."], "values": {"anisotropy_constant_MJ_per_m3": 0.57, "anisotropy_energy_meV_per_magnetic_atom": 0.43, "easy_axis": "c", "direction_is_clear_of_the_k_point_error": true, "orbital_moments_μB": {"spins along c": {"Fe": 0.09}, "spins along a": {"Fe": 0.09}}}, "structure": {"cell": {"a": 6.546, "c": 11.291}, "sites": [["Fe", "4a", 0, 0, 0.25], ["Cu", "4c", 0, 0, 0], ["Sn", "16l", 0.162, 0.662, 0.1339]], "relaxed_in": "r²SCAN", "starting_structure": "a calculated one from the Alexandria database"}, "ground_state": {"method": "r²SCAN", "program": "dft", "energy_above_hull_meV_per_atom": 185, "magnetic_order": "antiferromagnetic"}, "notes_on_the_results": {"notes": ["Spin–orbit coupling is added to the collinear state by second variation. In r²SCAN the spin moments within atomic spheres are Fe ±2.38, Cu ±0.04 μB.", "The easy axis is c. Spins at right angles to it, along a, cost 0.43 meV per magnetic atom more, so K = 0.57 MJ/m³, to within about 0.04 from the k-points and how they are summed.", "In meV per magnetic atom, the energy along a less that along c is made of +0.41 from spin–orbit coupling in second variation with smearing, +0.01 from removing the smearing and +0.01 from the dipolar fields between the atoms (without a sample's shape). Half the change in each element's spin–orbit energy is Fe +0.13, Cu +0.10, Sn +0.15. That splits what two elements cause together equally between them, and would add up to the first part if second order were exact.", "Orbital moments are means over a site's atoms, projected on orthogonalised (Löwdin) atomic orbitals, in second variation, and positive where parallel to the atom's spin.", "The dipolar part is summed over the spin density of the run without spin–orbit coupling. It leaves out each atom's field on itself, taking an atom to be all the points that lie nearest to it.", "In its projected form, r²SCAN sees the spin density only along the direction that is being tested, so a tilt of the spins away from that direction has no exchange field.", "The finest k-mesh has 864 points. The directions' energies are summed on it by tetrahedra, which have no smearing but converge more slowly with the k-mesh. The density, the spin and orbital moments and the elements' shares have a Gaussian smearing of 0.1 eV. The PAW data and the cutoff, of 561 eV, are the defaults of the DFT code."]}, "run_times": {"this_property": ["r²SCAN single point (24 atoms, 108 k-points, spin-polarised): 27 s on 8 vCPUs (Intel Xeon).", "NumPy and SciPy, dipolar sum over the spin density: 9 s on 8 vCPUs (Intel Xeon).", "r²SCAN single point with force-theorem magnetic anisotropy, continued from the converged state (24 atoms, 108 k-points, 864-point k-mesh for the non-self-consistent bands, spin-polarised): 5.2 min on 8 vCPUs (Intel Xeon).", "Together these used 46 vCPU-minutes."]}}